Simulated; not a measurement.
{"film": "amorphous In–Ga oxide (In:Ga = 3:1)", "defect": "one or two trapped holes", "series": "Trapped holes in amorphous In–Ga oxide (In:Ga = 3:1), from site to site", "method": "Plane-wave PAW DFT in our DFT code, at the one k-point (¼, ¼, ¼) and at the film's own fixed lattice. r²SCAN found the structures, with the middle of a smooth cutoff at 330 eV in the searches and then at 540 eV. HSE06, DD-PBE0 and HISS are single points at those structures, at 510 eV. DD-PBE0 has 1/ε∞ = 0.255 of exact exchange, by the film's calculated ε∞, and HISS is a double range-separated hybrid. An even number of electrons was relaxed without spin, and then tested for a lower magnetic state in r²SCAN, but not in the hybrids. \"HSE06, relaxed\" is no single point, but has each structure converged again in HSE06. At each charge DFT relaxed starting structures about the site. Where a first round of those gave a form of the wanted sort, with an even number of electrons, a learned potential proposed more. The lowest form of that sort was taken, which needn't be the lowest in the cell. Where hops were searched, it then settled, step by step, into any lower minimum that it reaches with its charge kept, either over less than 0.2 eV or, if that minimum is no hop away, by a way no higher than its lowest hop. The film wasn't annealed about it. No atom comes or goes, and charge 0 is the perfect film. At +2 two O are bonded, as a peroxide. The first starts lay within about 3.5 Å of the chosen O, and were followed wherever they relaxed to. At +1 one hole is trapped, within 4.2 Å of the chosen O, and may lie on other atoms. A single hole counts as trapped if two atoms have at least 0.45 of its spin in r²SCAN, by Hirshfeld's moments. r²SCAN tends to spread a hole, and to distort the film too little about it. It may find none where a hybrid would, and the hybrids' single points may bind one too weakly. That, or a missed form, would make the correlation energy U too low. So a hole was also relaxed in HSE06 directly, with the metals pushed back from one O near the defect, and the spin set there. It began from r²SCAN's lowest minimum, or from the form with no hole, and r²SCAN's starts may include its result. In \"HSE06, relaxed\", levels and comparisons between sites take the lower of the two forms, unless that hole went over 4.2 Å away. Where it's over 0.1 eV the lower, those comparisons leave out the other methods' values that involve this charge, as a film's means always do. They leave out those values in every method where HSE06's hole didn't stay at the defect, and r²SCAN's lies over 0.2 eV above one that spread or went elsewhere. A formation energy has the Fermi level at the same method's conduction edge and has Kumagai and Oba's correction for a charge's images. A level (q/q′) is the Fermi level at which those charges' lowest forms tie. Unless they say otherwise, levels are counted from the same method's conduction edge in the perfect cell, with its atoms at rest, so a positive one is in the band. The valence edge is that cell's highest filled level, and a level under it means that the holes would rather be in the band. Two charges' forms may lie at different places, and what is calculated from both then includes the energy of that move. The edges are from a 2×2×2 mesh through Γ. Electrons that spread over more than a quarter of the atoms are the band's, and give no value. Atoms' charges and spins, lengths and harmonic wavenumbers are r²SCAN's, the last with all but the defect's own atoms held. A free energy adds the ideal gases, those atoms' modes and an O₂'s spin states, less the chosen O's three modes for each O of the film that those atoms include or replace, and no other change in the film's vibrations or edges. To see whether the glass itself had relaxed, each of r²SCAN's forms was undone and relaxed, which can miss a gain. A form one hop away wasn't, and may include one. It's the end of a hop that was recorded, and others may end lower. In, Ga and Zn count as bonded to O, F or N within 2.65, 2.35 and 2.5 Å, and to Cl within 0.35 more. Two anions are bonded within 2.1 Å, or 2.3 with Cl. A metal's count of O leaves out an added O₂. Its bond to O is broken or made if it passes that length by 0.15 Å on both sides. Coordinates are in Å from the middle of the defect's anions, or from the O that has most of a lone hole, as are a form's distances to the chosen site and to other forms. The film's change leaves out any atom that is added or taken out, with its bonds.", "film's_making": "The film is modelled by 8 cubic, periodic and stoichiometric cells of 180 atoms, with no surface and no hydrogen of their own. A learned potential cooled each from a melt, at 10 K/ps from 1,900 to 700 K, at no pressure. r²SCAN relaxed the cells to zero pressure, though a cube keeps a shear stress of about 1 GPa, and aged them: it put a vacancy (neutral, and +2) or a proton at each O, or a hydride beside each metal atom, relaxed, undid that and relaxed again, and kept any form that was over 0.04 eV lower with no O–O or metal–metal bond. A wider search can still find lower ones. A sputtered or ALD film isn't made so, and its structure may differ.", "known_errors": "At 30 sites of ten such defects in three compositions, r²SCAN's search was repeated with up to twice the starts and other random shakes. Of their 55 forms, 51 kept their energy within 0.05 eV. The other four differed by 0.3 to 0.5 eV (20 to 35% of r²SCAN's mean gap), two each way, so a search can miss a lower form. In cells four times as large, relaxed again in r²SCAN at the lower cutoff and with no new search, 55 formation energies moved by 0.13 eV, and 39 levels by 0.12 (root mean squares; both about 9% of that gap). Those of charged added O, of two holes and of two trapped electrons moved by up to 0.5. One lone hole spread further there. At the same structures, 16 r²SCAN levels differed in VASP by 0.04 eV, and 47 formation energies by 0.08 (root mean squares; 3 and 6% of that gap). From each method's conduction edge, 27 two-electron levels of added O, and of N, F or Cl in an O's place, lay on average 0.60 eV higher in r²SCAN than in the RPA with G₀W₀'s edge, and 0.42 higher in HSE06 (20 and 14% of G₀W₀'s gap). DD-PBE0's and HISS's differed from the RPA's by 2 and 4% of it (root mean squares).", "lab_check": "No energy or level of this defect in an amorphous film was compared with a measurement, so those and their trends with composition are unchecked. We found no sound measured energy of a peroxide of In, Ga or Zn. In crystals, the enthalpies of making Li₂O₂, SrO₂ and BaO₂ from their metals' oxides and O₂ were compared with measured ones, at 298 K and with r²SCAN's harmonic modes. HSE06's were too high by 0.29 eV for each added O (a root mean square; 49% of their size), which misses our bar of 0.2 eV, DD-PBE0's by 49%, HISS's by 41% and r²SCAN's by 27%. HSE06's changes between metals were off by 17% of the measured changes, within our bar of 50%. In crystalline β-Ga₂O₃ a spin resonance is put down to a hole that traps itself on one O, though that is disputed. r²SCAN's search found none there, which is a miss. HSE06's direct relaxation was added after that, and so doesn't count, but traps one, with its level 0.14 eV (3% of the gap) over the valence edge. HSE06's gap of amorphous InGaZnO₄ is 21% under measured ones, and DD-PBE0's and HISS's are 8 to 9% over.", "cell": {"atoms": "In54 Ga18 O108", "side_Å": 13.36, "film's_density_g/cm³": 6.51}, "site": "cell 2, site 106, an O that was chosen for having the largest share of its cell's highest filled level in r²SCAN", "that_O_in_the_perfect_film": {"its_metals_(and_how_many_O_each_has)": "Ga at 1.82 Å (5 O), In at 2.06 Å (7 O), In at 2.10 Å (6 O)", "Bader_charge_e": -1.3, "electron's_potential_energy_over_the_mean_at_O_eV": 0.8, "atoms_within_3.5_Å_of_it_xyz": "O 0.00 0.00 0.00; Ga -0.65 -1.19 1.22; In -1.63 0.01 -1.26; In 1.62 0.76 -1.11; O -1.35 -2.18 -0.45; O -0.21 1.54 -2.14; O -0.16 0.09 2.66; O 2.44 0.95 0.81; O -2.43 -0.28 1.24; O -0.93 2.40 1.06; O 1.84 -1.24 -1.78; In 0.96 1.78 2.10; O 0.31 -2.69 1.77; O -0.86 -1.00 -2.98; Ga -2.32 1.50 1.82; In 0.18 -2.62 -2.05"}, "cell's_gap_eV": {"r²SCAN": 1.31, "HSE06": 2.28, "DD-PBE0": 3.02, "HISS": 3.21, "HSE06, relaxed": 2.39}, "calculated_static_permittivity_in_the_correction": 15.0, "charges": [{"charge": "+2", "starting_structures": "43", "it_is": "a peroxide ion", "bonds": ["O–O at 1.455 Å"], "its_anions": [{"atom": "O", "its_metals_(and_how_many_O_each_has)": "In at 2.16 Å (5 O), In at 2.22 Å (6 O), In at 2.51 Å (6 O)", "Bader_charge_e": -0.7}, {"atom": "O", "its_metals_(and_how_many_O_each_has)": "Ga at 1.97 Å (5 O), In at 2.11 Å (6 O)", "Bader_charge_e": -0.7}], "from_the_chosen_site_Å": 3.3, "film's_change": {"furthest_move": "In by 1.08 Å", "move_over_0.5_Å": "2 In, 5 O and 1 Ga", "bonds_broken": "4 In–O", "bonds_made": "3 In–O and 1 Ga–O"}, "atoms_within_3.5_Å_xyz": "O 0.71 0.04 0.17; O -0.71 -0.04 -0.17; Ga -1.95 -1.48 0.35; In 1.48 -1.86 0.86; In -1.82 1.67 -0.71; In 1.94 1.29 -1.20; O 0.05 1.99 -2.12; O -0.49 -2.68 1.04; O 0.10 -0.01 2.92; In 1.60 1.29 2.16; O -0.24 -2.70 -1.53; O -3.16 -0.21 -0.69; O 2.87 -0.40 1.54; O 1.84 2.72 0.55; O 1.92 -0.02 -2.82", "its_own_atoms'_wavenumbers_cm⁻¹": [912, 594, 456, 365, 282, 154], "formation_energy_eV": {"r²SCAN": 1.72, "HSE06": 1.93, "DD-PBE0": 2.59, "HISS": 2.87, "HSE06, relaxed": 2.07}, "of_which_the_images'_correction_in_r²SCAN_eV": 0.37}, {"charge": "+1", "starting_structures": "11", "atoms_with_at_least_0.1_of_the_hole's_spin": [{"atom": "O", "its_metals_(and_how_many_O_each_has)": "Ga at 1.88 Å (5 O), In at 2.11 Å (6 O)", "Bader_charge_e": -0.97, "spin": 0.54}, {"atom": "O", "its_metals_(and_how_many_O_each_has)": "Ga at 2.13 Å (5 O), In at 2.22 Å (5 O), In at 2.29 Å (6 O), In at 2.31 Å (5 O)", "Bader_charge_e": -1.12, "spin": 0.34, "from_the_first_Å": 2.22}], "from_the_chosen_site_Å": 2.97, "film's_change": {"furthest_move": "O by 0.91 Å", "move_over_0.5_Å": "4 O and 1 In", "bonds_broken": "3 In–O", "bonds_made": "2 In–O and 1 Ga–O"}, "atoms_within_3.5_Å_xyz": "O 0.00 0.00 0.00; Ga -0.53 -1.15 1.40; In 0.43 2.03 0.42; O -2.15 -0.07 0.54; In -2.02 0.69 -1.63; O 2.30 0.97 1.24; O 1.55 -2.36 -0.49; O -1.04 2.51 -1.23; In -0.01 -2.34 -1.85; O -0.91 -2.82 0.59; O -1.68 -1.27 -2.27; O 1.08 -2.12 2.03; O 1.44 -0.90 -2.69; O -0.94 2.04 2.36; O -1.03 -0.54 3.06; O 1.91 2.50 -1.16", "formation_energy_eV": {"r²SCAN": 1.09, "HSE06": 1.42, "DD-PBE0": 1.76, "HISS": 2.0, "HSE06, relaxed": 1.49}, "of_which_the_images'_correction_in_r²SCAN_eV": 0.07, "the_hole_as_it_relaxed_in_HSE06_directly,_with_that_method's_lengths_and_spins": {"atoms_with_at_least_0.1_of_the_hole's_spin": [{"atom": "O", "its_metals_(and_how_many_O_each_has)": "Ga at 1.87 Å (5 O), In at 2.10 Å (6 O)", "spin": 0.58}, {"atom": "O", "its_metals_(and_how_many_O_each_has)": "Ga at 2.17 Å (5 O), In at 2.19 Å (5 O), In at 2.29 Å (5 O), In at 2.31 Å (6 O)", "spin": 0.34, "from_the_first_Å": 2.18}], "from_the_chosen_site_Å": 3.0, "from_the_other_charges'_forms_Å": {"+2": 2.1}, "film's_change": {"furthest_move": "O by 0.91 Å", "move_over_0.5_Å": "4 O and 1 In", "bonds_broken": "3 In–O", "bonds_made": "2 In–O and 1 Ga–O"}, "formation_energy_eV": {"HSE06, relaxed": 1.49}}}], "between_the_charges'_forms_in_r²SCAN_Å": {"+2 and +1": 2.1}, "levels_from_the_conduction_edge_eV": {"(+2/0)": {"r²SCAN": -0.86, "HSE06": -0.97, "DD-PBE0": -1.3, "HISS": -1.44, "HSE06, relaxed": -1.04}, "(+2/+1)": {"r²SCAN": -0.63, "HSE06": -0.51, "DD-PBE0": -0.84, "HISS": -0.87, "HSE06, relaxed": -0.58}, "(+1/0)": {"r²SCAN": -1.09, "HSE06": -1.42, "DD-PBE0": -1.76, "HISS": -2.0, "HSE06, relaxed": -1.49}}, "those_levels_over_the_valence_edge_eV": {"(+2/0)": {"r²SCAN": 0.45, "HSE06": 1.31, "DD-PBE0": 1.72, "HISS": 1.78, "HSE06, relaxed": 1.35}, "(+2/+1)": {"r²SCAN": 0.68, "HSE06": 1.76, "DD-PBE0": 2.18, "HISS": 2.34, "HSE06, relaxed": 1.8}, "(+1/0)": {"r²SCAN": 0.22, "HSE06": 0.86, "DD-PBE0": 1.26, "HISS": 1.21, "HSE06, relaxed": 0.9}}, "correlation_energy_U,_the_second_electron's_level_less_the_first's_eV": {"r²SCAN": -0.45, "HSE06": -0.9, "DD-PBE0": -0.92, "HISS": -1.14, "HSE06, relaxed": -0.91}, "notes": ["At charge +1, the film doesn't go back once the defect is undone, but in r²SCAN stays 0.25 eV over where it began."], "note_on_the_runs": "A run of rough relaxations has up to four, with the time of all and the steps of the longest.", "run_times": ["rough r²SCAN relaxations of a search, in our DFT code, 30 runs (180 atoms): 82 to 3,180 s each on 4 vCPUs (AMD EPYC, Intel Xeon).", "relaxations with a learned potential, and not DFT (180 atoms): 7 s on one shared H100.", "r²SCAN relaxation and single point, in our DFT code, 4 runs (180 atoms): 233 to 570 s each on 8 vCPUs (AMD EPYC, Intel Xeon).", "single points in HSE06, DD-PBE0, HISS, with the search for lower states, in our DFT code, 2 runs (180 atoms): 65 to 110 s each on one H100.", "HSE06 relaxation and single point, in our DFT code, 3 runs (180 atoms): 34 to 89 s each on one H100.", "r²SCAN force constants by finite differences, in our DFT code, 2 runs (180 atoms): 279 to 690 s each on 8 vCPUs (AMD EPYC, Intel Xeon).", "rough r²SCAN relaxations of a search, in our DFT code (180 atoms): 44 s on 8 vCPUs (AMD EPYC).", "single points in HSE06, DD-PBE0, HISS, with the search for lower states, in our DFT code (180 atoms): 1,654 s on 16 vCPUs (Intel Xeon).", "HSE06 relaxation and single point, in our DFT code (180 atoms): 451 s on 16 vCPUs (AMD EPYC).", "single points in r²SCAN, HSE06, DD-PBE0, HISS, with the search for lower states, in our DFT code (180 atoms): 11,593 s on 32 vCPUs (Intel Xeon).", "single points in HSE06, with the search for lower states, in our DFT code (180 atoms): 43 s on one H100."]}